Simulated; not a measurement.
{"formula": "Ni2Fe3Nb(PO4)6", "space_group": "R3", "property": "band gap and magnetic moments under pressure", "method": {"name": "r²SCAN+U (U = 2.4 eV on Ni and 2.5 eV on Fe), from cells of slightly less and more volume with the shape and atoms relaxed, at 0 K", "program": "dft", "known_error": "In our tests of r²SCAN on nine mostly stiff crystals without moments, the gap's dE/d ln V was on average 1.0 eV from the measured one and its dE/dP 7 meV per GPa, though a soft crystal's error per GPa can be many times that, and those tests say nothing of a magnet's slopes."}, "notes": ["The remaining notes are on the crystal's structure and ground state.", "In our tests on oxides, the gap in r²SCAN with a U missed measured ones by 0.5 eV on average, and was about as often too wide as too narrow.", "r²SCAN+U can choose the wrong magnetic order, or give one to a crystal that really has none."], "caution": "The crystal's structure or ground state is in some doubt; see the notes after the results.", "structure": {"cell": {"a": 8.59, "c": 20.488}, "sites": [["Ni", "3a", 0, 0, -0.0018], ["Ni", "3a", 0, 0, 0.495], ["Fe", "3a", 0, 0, 0.1398], ["Fe", "3a", 0, 0, 0.3508], ["Fe", "3a", 0, 0, 0.6373], ["Nb", "3a", 0, 0, 0.8509], ["P", "9b", 0.0041, 0.7086, 0.2446], ["P", "9b", 0.0332, 0.366, 0.4081], ["O", "9b", 0.003, 0.8035, 0.3064], ["O", "9b", 0.0124, 0.1955, 0.8025], ["O", "9b", 0.0095, 0.8308, 0.9185], ["O", "9b", 0.0199, 0.1843, 0.4214], ["O", "9b", 0.1398, 0.4647, 0.3488], ["O", "9b", 0.1451, 0.6822, 0.8503], ["O", "9b", 0.1664, 0.4873, 0.7356], ["O", "9b", 0.169, 0.6856, 0.2351]], "relaxed_in": "r²SCAN+U (U = 2.4 eV on Ni and 2.5 eV on Fe)", "starting_structure": "a calculated one from the Materials Project"}, "values": {"gap_slope_with_pressure_meV_per_GPa": 25.5, "gap_slope_with_log_volume_eV": -3.54, "least_direct_gap_slope_with_log_volume_eV": -3.54, "log_moment_slope_with_log_volume": 0.02, "hydrostatic_bulk_modulus_GPa": 139}, "ground_state": {"method": "r²SCAN+U", "program": "dft", "energy_above_hull_meV_per_atom": 26, "band_gap_eV": 2.91, "magnetic_order": "ferrimagnetic", "kind_of_order_is_decided_in_this_method": false}, "notes_on_the_results": {"notes": ["With 2% less and more volume (steps of 0.02 in ln V), and the shape and atoms relaxed, in the same magnetic order, the pressure changes by +2.90 and −2.65 GPa, which is a bulk modulus of 139 GPa. Each 1% of volume changes a by 0.27% and c by 0.45%.", "The r²SCAN+U gap changes by +72 meV when squeezed and by −70 meV when stretched, so dE/d ln V is −3.54 eV and dE/dP is 25.5 meV per GPa.", "The gap stays direct, so the least direct gap has nearly the same slope.", "The integral of the spin density's size, which is 0.52 μB per atom, changes by −0.05% when squeezed and by +0.04% when stretched, so d ln m/d ln V is 0.02. The net moment doesn't change.", "The remaining notes are on the crystal's structure and ground state.", "The magnetic order is undecided, since the lowest states are too close to rank with confidence."]}, "run_times": {"this_property": ["r²SCAN+U relaxation in a fixed cell, 5 runs (36 atoms, 98 k-points, spin-polarised): from 86 s (4 steps) to 2.6 min (6 steps) on 16 vCPUs (AMD EPYC), summing to 9.5 min.", "r²SCAN+U single point with band energies, 3 runs (36 atoms, 98 k-points, bands at 30 k-points, spin-polarised): 49 to 56 s each on 16 vCPUs (AMD EPYC), summing to 2.6 min.", "Together these used 3.2 vCPU-hours."]}}